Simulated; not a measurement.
{"formula": "BaCe2ZnN4", "space_group": "Cmcm", "property": "spin–orbit splittings at the band edges", "method": {"name": "r²SCAN with spin–orbit coupling", "program": "dft", "known_error": "In our tests on 11 semiconductors with no atom heavier than tellurium, r²SCAN's split-off energies were typically 5% under the measured ones (in Carrier and Wei, arXiv:cond-mat/0403409), while its gaps are usually too narrow, and its spin splittings have had only one test against measurement (Sakano et al., arXiv:1205.3005)."}, "notes": ["The bands, and so the gap, were made self-consistent with spin–orbit coupling, with no atom moved.", "The crystal has an inversion, which with time reversal keeps every level twofold, so no band's spins are split.", "Coordinates of k are in the reciprocal axes of the conventional cell.", "The remaining notes are on the crystal's structure and ground state.", "The gap in r²SCAN is typically 20 to 30% too narrow, by our tests."], "structure": {"cell": {"a": 3.616, "b": 12.083, "c": 11.878}, "sites": [["Ba", "4c", 0, 0.0988, 0.25], ["Ce", "8f", 0, 0.3672, 0.0529], ["Zn", "4c", 0, 0.8301, 0.25], ["N", "4a", 0, 0, 0], ["N", "4c", 0, 0.4195, 0.25], ["N", "8f", 0, 0.2533, 0.6046]], "relaxed_in": "r²SCAN", "starting_structure": "a calculated one from the Alexandria database"}, "values": {"r²SCAN_gap_without_the_coupling_eV": 1.38, "r²SCAN_gap_with_the_coupling_eV": 1.29, "valence_top_at": "zone-boundary point k = (0.5, 0.5, 0)", "conduction_bottom_at": "near k = (0, 0.5, 0)", "valence_spin_splitting_meV": 0, "valence_spin_splitting_coefficient_α_eV_Å": 0, "conduction_spin_splitting_meV": 0, "conduction_spin_splitting_coefficient_α_eV_Å": 0}, "ground_state": {"method": "r²SCAN", "program": "dft", "energy_above_hull_meV_per_atom": 0, "magnetic_order": "none"}, "notes_on_the_results": {"notes": ["Without the coupling, the valence edge at the zone-boundary point k = (0.5, 0.5, 0) has three levels within 177 meV. With it, the second pair of levels there lies 122 meV lower than the first, and the third 291 meV lower. The closest fit to one threefold level has a split-off energy of 197 meV. That doesn't count as a value, since without the coupling another level lies only 87 meV beyond them, and may be among those pairs.", "Without the coupling, the conduction edge isn't a threefold level that lies clear of the other bands, so it gets no split-off energy."]}, "run_times": {"this_property": ["r²SCAN+SOC single point with band energies (16 atoms, 48 k-points, with a search for the band edges over many further k-points): 42 s on 16 vCPUs (Intel Xeon)."]}}